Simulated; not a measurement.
{"formula": "Co2NiAl3", "space_group": "P4/mmm", "property": "orbital make-up of the electronic states", "method": {"name": "r²SCAN, with Löwdin's projections of the states", "program": "our DFT code", "known_error": "In our tests on 61 crystals, our DFT code and VASP agreed within 0.05 eV on a centre and 1 point on a share nine times in ten, but another choice of orbitals often changes a share by 10 to 60% of itself, and typically moves a centre by 0.1 eV, or by 0.3 for an early metal's d and 0.7 for a metal's p."}, "notes": ["Our DFT code projects the states on free atoms' orbitals, made orthogonal by Löwdin's method, and our own script averages over energy, so counts and shares are approximate.", "A shell's centre is the mean energy of the middle 80% of its filled states, over all its element's atoms, and its marks are the means around their 10% and 90% points. Its count includes its share of the bonds, so a formally empty shell has one too.", "Energies are from the Fermi level, and states are counted down to −12 eV, or −17 for Al 3p. A shell may have gaps between its marks, so its centre is a mean and needn't be a level. Weight in a distant band can pull a mark far out, and the centre too.", "Densities of states are of both spins, and are converged to about 5%, except beside narrow peaks and in dips. Those at the Fermi level are averaged over about 0.1 eV, so beside a steep edge they take in its tail.", "The rest of the states lies in shells that aren't named, such as most elements' outer s, or in no orbital, as between the atoms. Most metals' empty p shells aren't projected on, so their neighbours' counts and shares take in part of that weight.", "The remaining notes are on the crystal's structure and ground state.", "r²SCAN puts the magnetic metals Cr, Fe and Co too low in energy beside many of their compounds, so one that has been made can seem unstable, most of all where that element is among its competing phases.", "r²SCAN can give a metal moments that are too large, or that the real one lacks, and can choose the wrong order."], "caution": "The crystal's structure or ground state is in some doubt; see the notes after the results.", "values": {"filled_shells": {"Co 3d": {"electrons_per_atom": 8.1, "centre_eV": -2.07, "lower_mark_eV": -4.0, "upper_mark_eV": -1.0}, "Ni 3d": {"electrons_per_atom": 9.0, "centre_eV": -2.53, "lower_mark_eV": -4.2, "upper_mark_eV": -1.3}, "Al 3p": {"electrons_per_atom": 2.4, "centre_eV": -4.49, "lower_mark_eV": -8.4, "upper_mark_eV": -1.5}}, "states_at_the_fermi_level_per_eV_per_atom": 0.32, "mean_states_per_eV_per_atom_in_ranges_from_the_fermi_level": {"−1.5 to 0 eV": 0.81, "−0.3 to 0 eV": 0.3, "0 to 0.3 eV": 0.33, "0 to 1.5 eV": 0.39}, "shares_at_the_fermi_level_percent": {"Co 3d": 42, "Al 3p": 24, "Ni 3d": 22, "the rest": 12}, "states_at_the_fermi_level_per_eV_per_atom_of_its_element": {"Co 3d": 0.39, "Ni 3d": 0.41, "Al 3p": 0.15}}, "structure": {"cell": {"a": 2.853, "c": 8.516}, "sites": [["Co", "2g", 0, 0, 0.3322], ["Ni", "1a", 0, 0, 0], ["Al", "1d", 0.5, 0.5, 0.5], ["Al", "2h", 0.5, 0.5, 0.1695]], "relaxed_in": "r²SCAN", "starting_structure": "a calculated one from the Alexandria database"}, "ground_state": {"method": "r²SCAN", "program": "our DFT code", "energy_above_hull_meV_per_atom": 5, "magnetic_order": "antiferromagnetic"}, "notes_on_the_results": {"notes": ["Within 1.5 eV of the Fermi level the density of states, per eV and atom and averaged over about 0.1 eV, is highest (1.90) at −1.45 eV. It stays above half of that from −2.58 to −0.98 eV, which reaches beyond those 1.5 eV. Within 1.5 eV of the Fermi level it is lowest (0.29) at the upper end of that range.", "The remaining notes are on the crystal's structure and ground state.", "In its magnetic order, a distortion strains the crystal by up to 1.3%, which is averaged out in the structure that is given."]}, "run_times": {"this_property": ["Our DFT code, r²SCAN single point with density of states (12 atoms, 336 k-points, 2,208-point k-mesh for the density of states, spin-polarised): 56 s on 16 vCPUs (AMD EPYC)."]}}